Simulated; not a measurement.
{"formula": "AcZrSbO6", "space_group": "P-31c", "property": "spin–orbit splittings at the band edges", "method": {"name": "r²SCAN with spin–orbit coupling", "program": "dft", "known_error": "In our tests on 11 semiconductors with no atom heavier than tellurium, r²SCAN's split-off energies were typically 5% under the measured ones (in Carrier and Wei, arXiv:cond-mat/0403409), while its gaps are usually too narrow, and its spin splittings have had only one test against measurement (Sakano et al., arXiv:1205.3005)."}, "notes": ["The bands, and so the gap, were made self-consistent with spin–orbit coupling, with no atom moved.", "The crystal has an inversion, which with time reversal keeps every level twofold, so no band's spins are split.", "The remaining notes are on the crystal's structure and ground state.", "The gap in r²SCAN is typically 20 to 30% too narrow, by our tests."], "structure": {"cell": {"a": 5.448, "c": 10.641}, "sites": [["Ac", "2b", 0, 0, 0], ["Zr", "2c", "1/3", "2/3", 0.25], ["Sb", "2d", "2/3", "1/3", 0.25], ["O", "12i", 0.0155, 0.3818, 0.6449]], "relaxed_in": "r²SCAN", "starting_structure": "a calculated one from the Alexandria database"}, "values": {"r²SCAN_gap_without_the_coupling_eV": 4.12, "r²SCAN_gap_with_the_coupling_eV": 4.06, "valence_top_at": "Γ", "conduction_bottom_at": "Γ", "valence_spin_splitting_meV": 0, "valence_spin_splitting_coefficient_α_eV_Å": 0, "conduction_spin_splitting_meV": 0, "conduction_spin_splitting_coefficient_α_eV_Å": 0}, "ground_state": {"method": "r²SCAN", "program": "dft", "energy_above_hull_meV_per_atom": 35, "magnetic_order": "none"}, "notes_on_the_results": {"notes": ["Without the coupling, neither edge is a threefold level that lies clear of the other bands, so no split-off energy is given."]}, "run_times": {"this_property": ["r²SCAN+SOC single point with band energies (18 atoms, 48 k-points, with a search for the band edges over many further k-points): 3.1 min on 16 vCPUs (Intel Xeon)."]}}